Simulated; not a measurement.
{"formula": "Cu2BeSnS4", "space_group": "I-42m", "property": "point defect", "of": {"defect": "Mg on Cu's site"}, "method": {"name": "r²SCAN supercell at one k-point, searched from several starting structures in PBEsol, corrected for its size, and set against HSE06's band edges", "program": "VASP 6.6.1, with our DFT code for the band edges and the permittivity, and pydefect 0.10.1 for the correction"}, "notes": ["Only the nearest neighbours are listed, so longer bonds may be left out.", "The remaining notes are on the crystal's structure and ground state.", "r²SCAN puts Cu's and Ag's filled d levels too high, so such a compound's gap is typically 0.6 to 1.1 eV too narrow, and can close."], "caution": "Some of these results are doubtful; see the notes after them.", "values": {"host_band_gap_eV": 1.16, "stable_charges": [1, 0], "further_charges_may_be_stable": true, "transition_levels": [{"charges": "+1/0", "above_valence_band_eV": 1.13, "below_conduction_band_eV": 0.03, "kind": "shallow donor"}], "formation_energy_with_fermi_level_at_valence_band_top_eV": {"+1": 0.07, "0": 1.2}, "formation_energy_with_fermi_level_in_mid_gap_eV": 0.65, "growth_for_these_energies": {"favours_the_defect": "most", "chemical_potentials_from_elements_at_0_K_eV": {"Mg": -2.52, "Cu": 0.0}, "in_equilibrium_with": ["the phases into which the crystal would decompose, in its place", "solid SnS from the Materials Project", "solid Cu₃SnS₄ from Alexandria", "solid MgS from the Materials Project"]}}, "structure": {"cell": {"a": 5.23, "c": 10.712}, "sites": [["Cu", "4d", 0, 0.5, 0.25], ["Be", "2a", 0, 0, 0], ["Sn", "2b", 0, 0, 0.5], ["S", "8i", 0.2243, 0.2243, 0.1255]], "relaxed_in": "r²SCAN", "starting_structure": "a calculated one, made by putting other elements into a structure from the Materials Project or the Crystallography Open Database and relaxing it with the learned potential PET-OMat"}, "ground_state": {"method": "r²SCAN", "program": "our DFT code", "energy_above_hull_meV_per_atom": 26, "magnetic_order": "none"}, "notes_on_the_results": {"notes": ["Charges from +1 to −1 were calculated, in a supercell of 48 atoms whose images lie 9.9 Å apart. There, at one mean-value k-point, away from Γ, VASP relaxed ten defect structures with PBEsol, and then, with r²SCAN, the best at each charge that the defect held. A relaxation stops, often at its first step in the second functional, once it is predicted to gain under 4 meV more in the first or 8 meV in the second, and that gain is counted. One that runs out of steps may have up to 50 meV left. The size correction (after Kumagai and Oba) uses a static permittivity of 9.6 to 10.8 by axis, from our DFT code's perturbation theory with r²SCAN. That functional gives this crystal a direct gap of only 0.34 eV, so the permittivity is a rough one, from a coarse k-mesh that avoids the points of high symmetry.", "Aligned by the mean electrostatic potential, HSE06's valence-band top lies 0.69 eV below r²SCAN's, and its conduction-band bottom 0.10 eV above r²SCAN's, whose gap is 0.36 eV with the supercell's settings. These values leave out spin–orbit coupling, which hardly changes the ground state's gap. Unless it is said below, a deep level stays put while those edges move, so its depth changes by that edge's shift.", "The level (+1/0) is shallow: no deeper state of its electron was found by a search that began in PBEsol, and a hydrogen-like model with a calculated band mass of 0.21 free-electron masses binds it by roughly 0.026 eV.", "At a charge of +1, it has 4 S at 2.41 Å, where Cu had 4 S at 2.29 Å.", "These energies put the crystal 26 meV per atom above its competing phases of other formulas, which is within the functional's error, so it is taken as level with them, which narrows the chemical potentials' range or fixes them.", "At a charge of −1 the extra electrons spread widely from each of the search's usual starting structures that settled in PBEsol, whose conduction band lies too low. So four distorted starting structures were relaxed again at a k-point where that band lies 0.23 eV higher. None gave a settled structure with those electrons localised in the gap. A DX centre isn't ruled out.", "With the Fermi level at the valence-band top, the formation energy is 2.77 eV at a charge of −1. By these runs that charge is never stable, and in a larger cell the defect may not keep it."], "on_the_method": {"known_error": "Twenty donors' levels were 0.15 eV from measured ones on average, but the seven deeper than 0.1 eV were 0.4 off and the worst 1.4; formation energies were 0.5 eV off for Schottky and Frenkel pairs, nearly all in halides, and a like calculation of neutral oxygen vacancies was 0.8 eV off."}}, "run_times": {"this_property": ["Our DFT code, HSE06 single point with band energies (8 atoms, 5×5×5 k-mesh, bands at 1 k-point): 39 s on 16 vCPUs (AMD EPYC).", "Our DFT code, r²SCAN single point with band energies (8 atoms, 147 k-points, bands at 4 k-points): 9 s on 4 vCPUs (AMD EPYC).", "Our DFT code, r²SCAN DFPT permittivity and Born charges with their ground state (8 atoms, 75 k-points): 4.8 min on 4 vCPUs (AMD EPYC).", "Our DFT code, r²SCAN DFPT Γ-point phonons with their ground state (8 atoms, 75 k-points): 15 min on 4 vCPUs (AMD EPYC).", "pydefect, finite-size charge corrections, 11 runs: 2 to 3 s each on 4 vCPUs (AMD EPYC), summing to 23 s.", "Its runs, timed or not, include those on the perfect crystal, and any on an element, but not those behind its hull of competing phases."]}}